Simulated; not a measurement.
{"step": "NiCp2* → Ni(Cp)* + (Cp)*", "covered_by": "(Cp)*, 2 in the cell, or 1.3 a nm²", "abbreviations": {"Cp": "cyclopentadienyl, C5H5"}, "face": "NiSi(111)", "about": "Part of a network of reactions for the thermal atomic layer deposition of NiSi on itself. The slab was cut from the crystal at rev-vdW-DF2's lattice (a = 5.156, b = 3.364, c = 5.600 Å), and is 8.2 Å thick, with its lowest 57% of atoms held and Ni and Si outermost. In rev-vdW-DF2 it had the lowest surface energy, by only 1 to 3%, of 39 endings of 9 low-index faces that aren't polar, each in its smallest cell, at chemical potentials midway between those of the film's equilibria with its two neighbouring solids. In rev-vdW-DF2's tests of this slab with Cl, CO and an adatom, a finer k-mesh than the energies' moved an energy of adsorption by up to 0.01 eV (0.8%), a wider cell (where the site was the same) by 0.009 eV (0.7%), and more held layers by 0.03 eV (2.3%), where the percentages are of those energies' mean size.", "method": "Plane-wave PAW DFT in our DFT code. rev-vdW-DF2 made the structures and vibrations, from starts that learned potentials proposed, and r²SCAN+rVV10, optB88-vdW and RPBE are single points on those structures. optB88-vdW is close kin to rev-vdW-DF2, so their agreement shows little. RPBE has no dispersion, so it binds large fragments too weakly, to the slab and to each other. A star marks what is adsorbed. Energies are electronic, with no zero-point energy unless they say so. PET-MAD ran with D3 dispersion. The slab is Ni56Si64, with its lowest 68 atoms held, in a cell of 1.54 nm² by 27.5 Å, with a dipole correction. Its k-mesh is 2×2 shifted for structures and 3×3 shifted for energies, which are extrapolated from a Gaussian smearing of 0.2 eV. Each energy had a search for lower electronic states. rev-vdW-DF2's also tested for a magnet, and the other methods have spin only where it found one. In a bond or a structure the slab's atoms are marked (s) and the layer's (l), and z is from the slab's highest atom under the layer alone. Atoms count as bonded within 1.22 times the sum of their covalent radii plus 0.1 Å, and hollows of different stacking aren't told apart. Wavenumbers are with the slab held still, so by the reduced mass the stretch of a bond to one of its atoms is too low, by up to about half where that atom is much the lighter. The layer is held still too, so the stretch of a heavy atom's bond to one of its light atoms can be several times too low. The layer's copies are spectators, and whatever the equation names is added to them. Every structure has that same count, which stay whole on the slab but are arranged anew, and its energy is taken against the layer alone, as its own search arranged it, which needn't be the lowest way. What is added can squeeze the spectators into the rest of a small cell, which can cost more than on a wide face at this coverage. Only a metal atom that is added, bare or in a complex, may bond to spectators, and not if one of its ligands is their like. Any other bond to one counts as another species, and so as another step. Whether such a layer would form, or last at a process's temperature, isn't tested here. Each reactant and product is at its lowest found, in a cell of its own with the whole layer. But NiCp2* was sought by landing the free molecule, so a lower form may lie behind a barrier. A path may pass through such a form, and the values still count from the given one.", "the_layer_alone_in_rev-vdW-DF2": {"copies_by_their_bonds": {"C to 1 Si (×3)": 2}}, "search": "The learned potential PET-MAD began 32 scans, tried tops in 32 further arrangements of the spectators, and refined the lowest. DFT tried 3 of its lowest paths, and a lower one may exist. Moves between sites, of the spectators too, are taken to be faster than the step.", "known_errors": ["Against 15 barriers of small molecules on Ru, Rh, Ir and NiAl, derived from measurements (three are those of functionals that match molecular beams, one of them RPBE), the mean absolute error was 0.41 eV (46% of the mean size) in rev-vdW-DF2, 0.50 (55%) in r²SCAN+rVV10, 0.35 (39%) in optB88-vdW and 0.16 (18%) in RPBE. On average rev-vdW-DF2 put the 7 from the gas 0.56 eV (77%) too low, the 5 splittings on the surface 0.29 eV (31%) too low and the 3 recombinations 0.28 eV (22%) too high. In rev-vdW-DF2, 29 differences between them of over 0.2 eV (0.87 on average) were 58% off, and 86% had the right sign. So rev-vdW-DF2 missed our pass mark (0.2 eV and 25%, with differences under 50% off and 85% right in sign). RPBE met it. Trends between faces are barely tested. No measured case had a halogen, a precursor or a large ligand, or was on Mo or a silicide.", "In all 26 whole reactions that were checked against tabulated enthalpies (of metal halides, carbonyls and RuO₄), all four methods put the way from the gaseous precursor to the film too far uphill, by a mean 1.6 to 1.9 eV a molecule (47% to 57% of the mean size). Their spread doesn't show this error, and how it's shared among the steps is unknown.", "That check is of clean faces. Among spectators only two values were checked, water's binding among O on Ru and CO's barrier to burning among O on Rh (with 0.44 of a layer, against the measured 0.5), and the mean absolute error was 0.18 eV (20% of the mean size) in rev-vdW-DF2, 0.33 (37%) in r²SCAN+rVV10, 0.18 (21%) in optB88-vdW and 0.27 (30%) in RPBE. These are too few for a pass.", "A lower arrangement may exist. A fragment that is no step's reactant has seldom had such a start.", "Of 161 random states and tops on covered faces, a search twice as long from another seed found one lower by over 0.1 eV for 29 (18%), by 1.12 eV at most, and only a higher one for 25. It found one for 1 of the 2 that had none.", "In 14 random cases with no spin in the narrower cells, VASP's r²SCAN+rVV10 gave the saddles' heights over their two ends within 0.008 eV of this program's on average (1.0% of their mean size), and 0.04 eV at worst."], "outcome": "The top is a saddle that was converged on DFT's forces, with a negative curvature along its mode. DFT relaxations from its two sides gave the structures before and after it. Those could stop at 0.05 eV/Å, so either may be a shelf and no true minimum. The saddle's mode hardly changes the reacting Ni–C distance, so it's mainly another motion, such as a turn, a slide or an approach to the slab.", "top_above_the_reactants_eV": {"covered": {"rev-vdW-DF2": 1.11, "r²SCAN+rVV10": 1.11, "optB88-vdW": 0.93, "RPBE": 1.22, "range": "0.29 eV, 27% of their mean size (0.18 eV without RPBE)"}, "clean": {"rev-vdW-DF2": 1.35, "r²SCAN+rVV10": 1.48, "optB88-vdW": 1.35, "RPBE": 1.57}}, "top_above_the_free_molecule_eV": {"covered": {"rev-vdW-DF2": -0.42, "r²SCAN+rVV10": -0.28, "optB88-vdW": -0.64, "RPBE": 0.91, "range": "1.55 eV, 276% of their mean size (0.36 eV without RPBE)", "signs": "differ, but only by RPBE's"}, "clean": {"rev-vdW-DF2": -0.56, "r²SCAN+rVV10": -0.29, "optB88-vdW": -0.56, "RPBE": 0.9}}, "rise_of_the_top_from_the_clean_face_eV": {"rev-vdW-DF2": 0.14, "r²SCAN+rVV10": 0.01, "optB88-vdW": -0.08, "RPBE": 0.01, "range": "0.22 eV, of values near zero (0.22 eV without RPBE)", "signs": "differ"}, "rates": {"about": "By transition-state theory, at kT/h over the highest in free energy of the top and the two sides, with no tunnelling, diffusion or count of equivalent paths. Where two fragments meet, a constant is per site, and is to be multiplied by both coverages. The adsorbate's atoms vibrate harmonically on a rigid slab, with imaginary modes and those under 50 cm⁻¹ raised to that, which understates the entropy of what is loosely bound. They leave out the layer's own vibrations and the entropy of its arrangements. The products apart have no energy here, so no rise to them is counted.", "°C": [200, 300, 400], "forward": {"rev-vdW-DF2_zero_point_change_to_the_top_eV": -0.11, "rev-vdW-DF2_prefactor_over_the_top_at_300_°C_per_s": "5.0e+13", "log10_rate_constant_per_s": {"rev-vdW-DF2": [2.9, 4.8, 6.2], "r²SCAN+rVV10": [2.9, 4.9, 6.3], "optB88-vdW": [4.8, 6.4, 7.6], "RPBE": [1.7, 3.9, 5.4], "range": [3.1, 2.5, 2.2], "range_without_RPBE": [1.9, 1.6, 1.4]}}, "from_the_gas": {"about": "Of an ideal gas that is trapped at every collision, and then either leaves or takes this step, on 15 sites a nm². It assumes a free way to where the path begins, which may be a ready hole in the layer, so the real chance may be orders of magnitude lower.", "collisions_per_site_and_s_at_10_Pa": [5900.0, 5300.0, 4900.0], "log10_chance_per_collision_if_the_way_in_is_free": {"rev-vdW-DF2": [-0.4, -1.0, -1.5], "r²SCAN+rVV10": [-1.7, -2.2, -2.5], "optB88-vdW": [0.0, 0.0, -0.2], "RPBE": [-14.4, -12.7, -11.4], "range": [14.4, 12.7, 11.2], "range_without_RPBE": [1.7, 2.2, 2.3]}}}, "in_rev-vdW-DF2": {"apart": {"NiCp2*": "C to 1 Si (×2)"}, "along_the_path": {"before": {"eV_against_the_top_on_the_structures_mesh": -0.7, "parting_Ni1–C16_Å": 2.16, "bonded": "C to 1 Si"}, "top": {"eV_against_the_top_on_the_structures_mesh": 0.0, "parting_Ni1–C16_Å": 1.97, "bonded": "C to 1 Si"}, "after": {"eV_against_the_top_on_the_structures_mesh": -1.92, "parting_Ni1–C16_Å": 4.42, "bonded": "Ni to 2 Ni and 2 Si; C to 1 Si"}}, "at_the_top": {"bonds_to_the_slab_Å": {"C14–Si(s)": [1.93]}, "own_bonds_Å": {"Ni1–C2": 2.12, "Ni1–C4": 2.12, "C2–C4": 1.44, "Ni1–C6": 2.16, "C4–C6": 1.43, "Ni1–C8": 2.14, "C6–C8": 1.42, "Ni1–C10": 2.13, "C2–C10": 1.42, "C8–C10": 1.44, "C12–C14": 1.49, "C14–H15": 1.18, "Ni1–C16": 1.97, "C14–C16": 1.52, "C16–C18": 1.41, "C12–C20": 1.37, "C18–C20": 1.44}, "bader_charge_e": -0.6, "bader_charges_e": {"Ni1": 0.55, "C2": -0.12, "C4": -0.13, "C6": -0.1, "C8": -0.11, "C10": -0.11, "C12": -0.05, "C14": -0.65, "C16": -0.16, "C18": -0.06, "C20": -0.03}, "work_function_eV": {"the_layer_alone": 4.02, "with_it": 3.93}, "moment_of_the_cell_μB": 0.96, "wavenumbers_cm-1": "124i 33 44 53 62 79 87 106 161 189 200 239 255 311 394 553 561 571 613 697 712 748 756 778 781 798 808 811 838 851 857 863 897 947 980 997 1002 1031 1033 1036 1057 1093 1103 1107 1241 1248 1313 1317 1352 1361 1393 1414 1482 2217 3054 3095 3100 3105 3119 3121 3129 3135 3147", "to_the_nearest_spectators_Å": ["H17–H(l) 2.27", "C12–H(l) 2.58"], "structure_Å": "Ni1 0.00 0.00 3.21; C2 -1.91 -0.31 4.08; H3 -2.71 0.43 4.09; C4 -1.67 -1.29 3.06; H5 -2.26 -1.43 2.15; C6 -0.54 -2.08 3.44; H7 -0.13 -2.91 2.87; C8 -0.05 -1.56 4.67; H9 0.81 -1.93 5.22; C10 -0.91 -0.48 5.08; H11 -0.79 0.12 5.98; C12 0.99 3.00 2.64; H13 0.47 3.89 2.29; C14 1.00 1.72 1.90; H15 -0.13 1.39 1.93; C16 1.77 0.75 2.78; H17 2.38 -0.07 2.41; C18 1.98 1.43 4.00; H19 2.51 1.02 4.85; C20 1.51 2.79 3.89; H21 1.56 3.52 4.70; Si(s) 1.36 1.51 0.01; H(l) 4.16 -1.43 2.04; H(l) 3.06 4.43 2.09"}}, "notes": ["On the clean face, the saddle's mode hardly changes the reacting Ni–C distance, so it's mainly another motion, such as a turn, a slide or an approach to the slab."], "doubts": ["The barrier to getting through the layer from the gas has no estimate here, and may be what limits this step."], "run_times": ["a search for a fragment's layers with the learned potential PET-MAD (200 atoms): 3,803 s on 16 vCPUs (AMD EPYC).", "anneals by molecular dynamics, and relaxations with a learned potential, and not DFT (140 atoms): 135 s on one shared H100.", "relaxations with a learned potential, and not DFT (140 atoms): 2 s on one shared H100.", "rev-vdW-DF2 relaxation of a slab in our DFT code, 4 runs (140 atoms): 130 to 193 s each on 16 vCPUs (AMD EPYC).", "rev-vdW-DF2 single point on a slab in our DFT code, with a search for lower electronic states, 2 runs (140 atoms): 164 to 699 s each on 16 vCPUs (AMD EPYC, Intel Xeon).", "a search for a fragment's poses with the learned potential PET-MAD (141 atoms): 1,757 s on 16 vCPUs (AMD EPYC).", "a search for a step's saddles with the learned potential PET-MAD, 2 runs (141 to 161 atoms): 3,829 to 8,671 s each on 16 vCPUs (AMD EPYC, Intel Xeon).", "a search for a fragment's poses among spectators with the learned potential PET-MAD (161 atoms): 1,095 s on 16 vCPUs (Intel Xeon).", "rev-vdW-DF2 search for a saddle and its ends in our DFT code, with the learned potential PET-MAD choosing the steps (161 atoms): 13,622 s on 16 vCPUs (Intel Xeon).", "r²SCAN+rVV10 single point on a slab in our DFT code, with a search for lower electronic states (140 atoms): 223 s on 16 vCPUs (AMD EPYC).", "optB88-vdW single point on a slab in our DFT code, with a search for lower electronic states (140 atoms): 82 s on 16 vCPUs (AMD EPYC).", "RPBE single point on a slab in our DFT code, with a search for lower electronic states (140 atoms): 72 s on 16 vCPUs (AMD EPYC).", "rev-vdW-DF2 single point on a slab in our DFT code, with a search for lower electronic states (161 atoms): 300 s on 32 vCPUs (AMD EPYC).", "r²SCAN+rVV10 single point on a slab in our DFT code, with a search for lower electronic states (161 atoms): 375 s on 32 vCPUs (AMD EPYC).", "optB88-vdW single point on a slab in our DFT code, with a search for lower electronic states (161 atoms): 274 s on 32 vCPUs (AMD EPYC).", "RPBE single point on a slab in our DFT code, with a search for lower electronic states (161 atoms): 413 s on 32 vCPUs (AMD EPYC).", "rev-vdW-DF2 force constants of an adsorbate by finite differences in our DFT code, 4 runs (161 atoms): 1,666 to 3,814 s each on 16 vCPUs (AMD EPYC, Intel Xeon)."]}